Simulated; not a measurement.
{"formula": "CrTeS", "space_group": "F-43m", "property": "lattice thermal conductivity", "of": {"temperature_K": 600}, "method": {"name": "the phonons' Boltzmann equation with three-phonon, four-phonon and isotope scattering but none by electrons or spins, and wave-like tunnelling between branches, on forces from r²SCAN", "program": "The DFT code, phono3py 4.13 and FourPhonon 1.3, with our own scripts for the force constants", "known_error": "In our test on six metals, against the lattice's part in published calculations that have the electrons' scattering, three came within 15% and three were about 2 to 4 times too high, and four carbides and nitrides that we checked for their high values were 4 to 9 times too high."}, "notes": ["Te and S are ordered here on sites with like surroundings, over which a real sample may mix them at random. The conductivity is the ordered model's. Scattering by disorder is left out, so the disordered alloy's may be several times lower, above all where it mixes unlike masses.", "The conductivity is a mean over directions, for the perfect lattice as it is at 0 K, whether or not that survives to this temperature.", "The force constants were fitted to the forces in 32 randomly displaced supercells, without the long-range forces of Born charges, which need a gap.", "In r²SCAN the crystal has no gap, or one of under 0.1 eV. Heat that electrons carry, which is most of a good metal's, is left out, and so is their scattering of phonons. In our test, InAs, InSb and black phosphorus, whose calculated gaps are under 0.1 eV, came within 13% of their measured conductivities. Cu, TiC and θ-TaN came within 15% of the lattice's part in published calculations that have that scattering, but W was 4 times as high. Al was about 2 to 3.5 times as high as published even without it. TiN, HfN, TaC and NbC, which were checked for their high values, were 4 to 9 times as high as published lattice parts.", "The strongest bonds set the cubic forces' share, which says little of a loosely held atom.", "The carriers' medians are weighted by the heat that each mode carries, and that of the free path needn't be the product of the other two. These medians follow whichever modes still carry the heat, so more scattering can raise them.", "Branches are counted from the lowest at each wavevector.", "The phonons' mesh has 729 wavevectors, and a listed mode's share of the heat is that of all its equivalent wavevectors together. The modes nearest Γ also stand for the longer waves that the mesh misses, so their shares, and those of the lowest frequencies, depend on the mesh. The four-phonon rates are sampled at random, so the lifetime and share of a mode that is scattered mostly that way can be far off.", "Tunnelling between branches is in the conductivity, and is left out of the shares of the heat and of the medians.", "The heat capacity and the diffusivity too are the vibrations' alone.", "The supercells' electrons are smeared by 0.2 eV, which weakens any anomaly that comes from the Fermi surface.", "Wavevectors q are in the reciprocal axes of the conventional cell.", "The values leave out spin–orbit coupling.", "The remaining notes are on the crystal's structure and ground state.", "Without a U, r²SCAN can turn an insulating sulfide or selenide with moments into a metal, as r²SCAN did GaV₄S₈ in our tests, though most such metals had no gap in HSE06 either.", "r²SCAN can give a metal moments that are too large, or that the real one lacks, and can choose the wrong order."], "caution": "Some of these results are doubtful; see the notes after them.", "values": {"conductivity_W_per_m_K": 0.8, "isotopically_pure_conductivity_W_per_m_K": 0.8, "conductivity_in_100_nm_grains_W_per_m_K": 0.71, "frequency_below_which_heat_is_carried_in_100_nm_grains_cm-1": {"50%": 29, "90%": 83}, "percent_of_heat_by_the_lowest_three_branches_in_100_nm_grains": 76, "lattice_thermal_diffusivity_mm2_per_s": 0.45, "isochoric_heat_capacity_MJ_per_m3_K": 1.79, "heat_carriers": {"median_free_path_nm": 8.1, "median_speed_km_per_s": 1.4, "median_lifetime_ps": 5.3, "percent_of_heat_capacity_that_carries_half_the_heat": 1.3}, "frequency_below_which_heat_is_carried_cm-1": {"50%": 27, "90%": 80}, "percent_of_heat_by_frequency_cm-1": {"0 to 10": 5, "10 to 20": 30, "20 to 30": 20, "30 to 40": 18, "40 to 50": 5, "50 to 60": 3, "60 to 70": 5, "70 to 80": 4, "80 to 90": 4, "90 to 100": 3, "over 100": 3}, "percent_of_heat_by_branch": {"1": 31, "2": 27, "3": 21, "4": 6, "5": 2, "6": 2, "7 to 36": 11}, "modes_that_carry_the_most_heat": [{"branch": 3, "at": "q = (1/9, 1/9, 1/9)", "equivalent_wavevectors": 8, "frequency_cm-1": 20, "speed_km_per_s": 3.0, "lifetime_ps": 18, "percent_of_heat": 7.8}, {"branch": 1, "at": "q = (1/3, 1/9, 1/9)", "equivalent_wavevectors": 24, "frequency_cm-1": 15, "speed_km_per_s": 2.1, "lifetime_ps": 11, "percent_of_heat": 5.0}, {"branch": 1, "at": "q = (4/9, 2/9, 0)", "equivalent_wavevectors": 24, "frequency_cm-1": 20, "speed_km_per_s": 2.1, "lifetime_ps": 8.1, "percent_of_heat": 3.3}, {"branch": 2, "at": "q = (1/3, 1/9, 1/9)", "equivalent_wavevectors": 24, "frequency_cm-1": 17, "speed_km_per_s": 1.5, "lifetime_ps": 14, "percent_of_heat": 3.1}, {"branch": 1, "at": "q = (2/9, 2/9, 0)", "equivalent_wavevectors": 12, "frequency_cm-1": 5, "speed_km_per_s": 1.9, "lifetime_ps": 14, "percent_of_heat": 3.0}, {"branch": 1, "at": "q = (2/9, 0, 0)", "equivalent_wavevectors": 6, "frequency_cm-1": 12, "speed_km_per_s": 1.6, "lifetime_ps": 33, "percent_of_heat": 2.8}, {"branch": 2, "at": "q = (2/9, 0, 0)", "equivalent_wavevectors": 6, "frequency_cm-1": 12, "speed_km_per_s": 1.6, "lifetime_ps": 33, "percent_of_heat": 2.8}, {"branch": 1, "at": "q = (1/3, 1/3, 1/9)", "equivalent_wavevectors": 24, "frequency_cm-1": 16, "speed_km_per_s": 1.9, "lifetime_ps": 8.1, "percent_of_heat": 2.8}], "heat_capacity_weighted_anharmonic_linewidth_percent_of_frequency": 6.8, "cubic_forces_at_classical_thermal_displacements_percent_of_harmonic": 28, "four_phonon_percent_of_heat_carrying_phonons_scattering": 15, "tunnelling_percent_of_conductivity": 21}, "structure": {"cell": {"a": 10.275}, "sites": [["Cr", "16e", 0.1058, 0.1058, 0.1058], ["Te", "16e", 0.3706, 0.3706, 0.3706], ["S", "16e", 0.8807, 0.8807, 0.8807]], "relaxed_in": "r²SCAN", "starting_structure": "a calculated one from the Open Quantum Materials Database"}, "ground_state": {"method": "r²SCAN", "program": "dft", "energy_above_hull_meV_per_atom": 125, "magnetic_order": "antiferromagnetic"}, "notes_on_the_results": {"notes": ["The forces are those of the antiferromagnetic state that was calculated, at 0 K. Its spins then have less symmetry than the crystal, so the fit averages the force constants over their domains, and misses the harmonic forces by 7.0%. Heat that the spins carry is left out, and so is their scattering of phonons. That scattering would lower the lattice's part, above all where the spins are disordered.", "The conductivity would be 16% higher without four-phonon scattering, and 3% lower in the relaxation-time approximation.", "Our own correction for the longest sound waves, which phono3py's mesh samples poorly, gives 8% of the conductivity.", "The grains' walls are taken to scatter every phonon. The conductivity in grains includes 0.17 W/(m K) of tunnelling, which was calculated again with the walls' scattering added to the modes' widths.", "Tunnelling isn't calculated again for the mean values without four-phonon scattering and with one isotope of each element, but is held at 0.17 W/(m K).", "By the fitted force constants, the lowest optical mode at Γ is 80 cm⁻¹, with 87% of its kinetic energy on Te and 11% on Cr; and the lowest mode of the waves that double the cell, at L, is 28 cm⁻¹, moving the atoms mostly across the wavevector, with 65% of its kinetic energy on Te, 22% on Cr and 14% on S. Under 40 cm⁻¹ the fit can be off by tens of cm⁻¹, and can hide a weak instability. A mode can be low because its atoms are heavy, so these shares needn't show which atom is held most loosely. But a separate calculation by frozen waves gave 62 cm⁻¹ for the lowest optical mode at Γ and 8 cm⁻¹ for the lowest mode of the waves that double the cell. So at least one of the two calculations is off there, and the conductivity may be too.", "At 600 K its phonons are strongly damped. Heat then also shifts their frequencies, which is left out, and can change the value by a third or more.", "In its harmonic spectrum, by frozen waves, a mode at Γ or on the zone's boundary is too soft, beside the calculation's noise, to be sure of its frequency or that it's real.", "The remaining notes are on the crystal's structure and ground state.", "In its magnetic order, a distortion strains the crystal by up to 1.1% and shifts atoms by up to 0.03 Å, which is averaged out in the structure that is given."]}, "run_times": {"this_property": ["Drawing of randomly displaced supercells: 1 s on 4 vCPUs (Intel Xeon).", "r²SCAN single point, 36 runs (spin-polarised): from 79 s (72 atoms, 12 k-points) to 6.7 min (72 atoms, 48 k-points) on 16 vCPUs (AMD EPYC), summing to 2.0 h.", "phono3py and FourPhonon, phonon Boltzmann transport with three-phonon scattering and randomly sampled four-phonon processes, after a fit of force constants to given forces (12 atoms, 729 three-phonon q-points): 63 s on 16 vCPUs (AMD EPYC).", "Together these used 33 vCPU-hours."]}}